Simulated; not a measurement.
{"material": "amorphous Zr₅₆Hf₄₄ oxide", "family": "amorphous high-κ oxides", "design": {"base": "Zr", "second": "Hf", "second_percent": 44, "third": null, "third_percent": 0, "fourth": null, "fourth_percent": 0, "nitrogen": 0}, "nominal_atomic_percent": {"Hf": 14.67, "O": 66.67, "Zr": 18.67}, "method": "The learned potential PET-MAD-S 1.6 cooled 6 melts of about 102 atoms (starting temperature 4000 to 4500 K) at 95 to 270 K/ps, with its pressure corrected to DFT's, to 45% of their starting temperature, and then to 300 K in a few ps. r²SCAN+rVV10 then relaxed each glass's atoms and volume at 0 K. Springs kept the hot anions from pairing. So fast a quench leaves more disorder than a real glass has, and the composition may really crystallise or unmix. VASP then calculated the cells in r²SCAN+rVV10 at one k-point, without spin. A cell counts as relaxed if no force is over 0.15 eV/Å. A learned potential proposes how the ions follow a strain or a field, and directions in which it slides are pinned. That can leave one cell's modulus a fifth too high. The moduli are Voigt's averages, an upper bound. Neighbours are counted within 1.32 times the cation's usual distance to its three nearest anions, and their means are over the cations. The mean bond length averages each kind of bond's median. The formation energy is from the elements' crystals and molecules, whose runs had their own cutoff and k-meshes, with no correction. The electrons' responses are plain r²SCAN's. The spectrum is of independent electrons on a finer mesh, with the empty bands raised by HSE06's shift. Tauc's line is fitted where α is 30,000 to 200,000 per cm, and no gap is given where it ends well below the cells' lowest transitions. The index is at 633 nm, from ε∞ in a finite field, with that spectrum's dispersion.", "check_against_measurements": {"summary": "Against measurements on dense films and bulk glasses of oxides and oxynitrides, this method's mean error, and its root-mean-square error in a change, were: density 1% low and 5% (45 cases); Young's modulus 18% low and 21% (29 cases); index 1% high and 3% (34 cases); dielectric constant κ 3% low and 37% (76 cases); Tauc gap 13% low and 23% (31 cases, and 1 with no value). Over amorphous materials of all sorts, they were 1% high and 2% for 50 bond lengths, and 1% high and 13% for 53 coordination numbers. No formation energy or thermal conductivity was compared.", "properties": {"density": {"bar": "met", "least_change_taken_as_resolved": "12%"}, "Young's modulus": {"bar": "missed, with an error in a change of 21% (23% among films), against a bar of 11% and 64% for predicting no change", "least_change_taken_as_resolved": "26%"}, "refractive index": {"bar": "missed, with an error in a change of 4.1% among films, against a bar of 3.5% and 19% for predicting no change", "least_change_taken_as_resolved": "7%"}, "dielectric constant κ": {"bar": "missed, with an error in a change of 37% (45% among films), against a bar of 15% and 90% for predicting no change", "least_change_taken_as_resolved": "57%"}, "Tauc gap": {"bar": "missed, with an error in a change of 23%, against a bar of 9% and 39% for predicting no change", "least_change_taken_as_resolved": "26%"}, "mean bond length": {"bar": "missed, with an error in a change of 2.7% among films, against a bar of 2% and 22% for predicting no change", "least_change_taken_as_resolved": "4%"}, "mean coordination number": {"bar": "missed, with an error in a change of 13% (15% among films), against a bar of 10% and 69% for predicting no change", "least_change_taken_as_resolved": "17%"}}}, "known_limit": "In the comparison with measurements, five of nine films with much La or Zr had a calculated κ of 1.6 to 1.8 times the measured one, though two of LaLuO₃ had a third too little. So a rise in κ that comes from adding either may not be real.", "density_g_per_cm3": {"mean": 7.278, "standard_error": 0.065, "cells": 6}, "youngs_modulus_gpa": {"mean": 141.583, "standard_error": 10.665, "cells": 5}, "refractive_index": {"mean": 2.161, "standard_error": 0.013, "cells": 4}, "static_dielectric_constant": {"mean": 21.933, "standard_error": 0.569, "cells": 4}, "tauc_gap_ev": {"mean": 5.103, "standard_error": 0.06, "cells": 4}, "mean_coordination": {"mean": 6.549, "standard_error": 0.069, "cells": 6}, "mean_bond_length_angstrom": {"mean": 2.126, "standard_error": 0.004, "cells": 6}, "formation_energy_ev_per_atom": {"mean": -3.682, "standard_error": 0.008, "cells": 6}, "reuss_lower_bound_on_youngs_modulus_gpa": 120.146, "neighbours": {"Hf": {"O": {"number": 6.433, "median_distance_angstrom": 2.107}}, "O": {"Hf": {"number": 1.419, "median_distance_angstrom": 2.107}, "Zr": {"number": 1.855, "median_distance_angstrom": 2.141}}, "Zr": {"O": {"number": 6.64, "median_distance_angstrom": 2.141}}}, "spectrum": {"note": "Near and below the gap it includes the defect states that so fast a quench leaves.", "photon_energy_ev": [4.1, 4.6, 5.1, 5.6, 6.1, 6.6, 7.1, 7.6, 8.1], "epsilon_2": [0.0, 0.002, 0.037, 0.385, 1.353, 2.818, 4.335, 5.312, 5.76]}, "notes_on_the_results": {"remarks": ["1 of the 6 melts showed Bragg peaks at first, and ended amorphous only when cooled again, faster.", "Cell 3 gave no elastic constants. They came out unstable, which this method's noise can cause.", "HSE06's highest filled and lowest empty levels at Γ, which may be a defect's, lie 4.70, 5.32, 5.12, 4.64 eV apart in the cells. It puts the six levels on each side of the gap 1.13 eV further apart, on average, than r²SCAN does.", "Tauc's line is fitted to the cells' mean r²SCAN spectrum of independent electrons, raised by that much, where α is 30,000 to 200,000 cm⁻¹. α first reaches 10,000 cm⁻¹ at 5.25 eV and 100,000 cm⁻¹ at 5.95 eV.", "The cells' own indices are 2.182, 2.122, 2.176, 2.163, and those cells' mean density is 7.315 g/cm³."]}, "run_times": ["melt and quench on the learned potential PET-MAD-S 1.6, 6 runs (102 atoms): 4,083 to 8,525 s each on 4 vCPUs (AMD EPYC, Intel Xeon).", "r²SCAN+rVV10 relaxation in VASP, 6 runs (102 atoms): 311 to 1,304 s each on 16 vCPUs (AMD EPYC, Intel Xeon).", "r²SCAN response to a field in VASP, 4 runs (102 atoms): 1,304 to 2,703 s each on 16 vCPUs (AMD EPYC, Intel Xeon).", "r²SCAN+rVV10 force constants in VASP, 4 runs (102 atoms): 494 to 635 s each on 16 vCPUs (AMD EPYC, Intel Xeon).", "r²SCAN+rVV10 elastic constants in VASP, 5 runs (102 atoms): 901 to 1,214 s each on 16 vCPUs (AMD EPYC, Intel Xeon).", "HSE06 levels in VASP, 4 runs (102 atoms): 177 to 217 s each on 16 vCPUs (AMD EPYC, Intel Xeon).", "r²SCAN optical spectrum in VASP, 4 runs (102 atoms): 683 to 1,118 s each on 16 vCPUs (AMD EPYC, Intel Xeon).", "r²SCAN+rVV10 elastic constants in VASP, with no result: 856 s on 16 vCPUs (AMD EPYC)."]}